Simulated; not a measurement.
{"formula": "Pd9InGa2", "space_group": "P4/mmm", "property": "plasma frequency and Fermi velocity", "method": {"name": "r²SCAN", "program": "The DFT code and BoltzTraP2 26.3.1", "known_error": "In our tests on 28 metals, its plasma frequencies missed the measured ones by 13% in the median and were mostly too high, most of all in the magnets Fe and FeSn, at 1.7 and 2.6 times the measured."}, "notes": ["BoltzTraP2 interpolated the bands from 13311 irreducible k-points. The sums over the Fermi surface are at 300 K, without spin–orbit coupling. The plasma frequency is Drude's, unscreened. All electrons are taken to have one mean free path λ, which isn't calculated. Correlations that make electrons heavier are left out."], "values": {"plasma_frequency_eV": 4.64, "rms_fermi_velocity_1e5_m_per_s": 3.99, "resistivity_times_mean_free_path_1e-16_ohm_m2": 10.8, "lowest_plasma_frequency_eV": 4.35, "highest_plasma_frequency_eV": 4.78, "resistivity_times_mean_free_path_along_best_axis_1e-16_ohm_m2": 10.3, "resistivity_times_mean_free_path_along_worst_axis_1e-16_ohm_m2": 12.0}, "structure": {"cell": {"a": 3.935, "c": 11.708}, "sites": [["Pd", "1a", 0, 0, 0], ["Pd", "2e", 0, 0.5, 0.5], ["Pd", "2g", 0, 0, 0.338], ["Pd", "4i", 0, 0.5, 0.1759], ["In", "1c", 0.5, 0.5, 0], ["Ga", "2h", 0.5, 0.5, 0.3373]], "relaxed_in": "r²SCAN", "starting_structure": "a calculated one from the Alexandria database"}, "ground_state": {"method": "r²SCAN", "program": "dft", "energy_above_hull_meV_per_atom": 54, "magnetic_order": "none"}, "notes_on_the_results": {"notes": ["The plasma frequency is 4.78 eV in the ab plane and 4.35 along c, with a root mean square of 4.64. On their own k-mesh, these sums have 0.78 states per eV and atom at the Fermi level.", "The resistivity times λ is 10.3 × 10⁻¹⁶ Ω m² in the ab plane and 12.0 along c, with a harmonic mean of 10.8."]}, "run_times": {"this_property": ["r²SCAN single point with band energies (12 atoms, 256 k-points, bands at 56 k-points): 21 s on 4 vCPUs (Intel Xeon).", "r²SCAN single point with band energies, 34 runs (12 atoms, 256 k-points): from 11 s (bands at 126 k-points) to 68 s (bands at 832 k-points) on 16 vCPUs, summing to 13 min.", "BoltzTraP2, band interpolation and Boltzmann transport, 5 runs (12 atoms, 9 bands): from 6 s (56 irreducible k-points) to 26 s (1,800 irreducible k-points) on 4 vCPUs (Intel Xeon), summing to 54 s.", "BoltzTraP2, band interpolation and Boltzmann transport, 2 runs (12 atoms, 9 bands): 2.5 min (5,000 irreducible k-points) and 17 min (13,311 irreducible k-points) on 32 vCPUs.", "Together these used 14 vCPU-hours."]}}